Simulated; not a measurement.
{"formula": "Ba2CaUO6", "space_group": "C2/m", "property": "point defect", "of": {"defect": "V on U's site"}, "method": {"name": "DD-RSH-CAM supercell at one k-point, with the atoms held where r²SCAN left them after a search in PBEsol, and corrected for its size", "program": "VASP 6.6.1, with our DFT code for the band gap and the permittivities, and pydefect 0.10.1 for the correction", "known_error": "Only four levels of V to Ni in semiconductors were checked, which were 0.5 eV from measured ones on average and up to 1.2."}, "notes": ["Charges from +3 to −1 were calculated, in a supercell of 60 atoms whose images lie 10.6 Å apart. There, at one mean-value k-point, away from Γ, VASP relaxed 25 defect structures with PBEsol, and then, with r²SCAN, the best at each charge that the defect held. A relaxation stops, often at its first step in the second functional, once it is predicted to gain under 4 meV more in the first or 8 meV in the second, and that gain is counted. One that runs out of steps may have up to 50 meV left. The size correction (after Kumagai and Oba) uses a static permittivity of 14.0 to 19.5 by axis.", "The remaining notes are on the crystal's structure and ground state.", "Where empty 5f levels set the gap, that in r²SCAN can be far narrower than a hybrid functional's, and we haven't tested it against measurement.", "With spin–orbit coupling a gap in r²SCAN is usually too narrow, so it needn't be nearer the real one than the gap without."], "caution": "Some of these results are doubtful; see the notes after them.", "structure": {"cell": {"a": 10.617, "b": 6.117, "c": 6.193, "beta": 125.52}, "sites": [["Ba", "4i", 0.2502, 0, 0.7431], ["Ca", "2a", 0, 0, 0], ["U", "2d", 0, 0.5, 0.5], ["O", "4i", 0.2652, 0, 0.1902], ["O", "8j", 0.0413, 0.2621, 0.3063]], "relaxed_in": "r²SCAN", "starting_structure": "a calculated one from the Alexandria database"}, "values": {"stable_charges": null, "transition_levels": null}, "ground_state": {"method": "r²SCAN", "program": "our DFT code", "energy_above_hull_meV_per_atom": 0, "magnetic_order": "none"}, "notes_on_the_results": {"notes": ["VASP then ran DD-RSH-CAM on five of the defect's structures and on the perfect cell, with the atoms held. Those are the states that were stable in r²SCAN or might become so, with any other spin that lay lowest in PBEsol but that neither of the two could hold, and the hybrid hasn't tested any other charge. The valence-band top is the perfect cell's highest level, moved by r²SCAN's step from its k-point to the true top, and the gap of 5.9 eV is DD-RSH-CAM's by our DFT code. These values leave out spin–orbit coupling, which narrows the ground state's gap by 0.29 eV. DD-RSH-CAM's share of exact exchange falls from 100% at short range to 25% at long range, which is the inverse of the crystal's electronic permittivity, and is half way between at 0.3 Å. Where a band edge is made of f levels, DD-RSH-CAM's gap can be far too wide. In our tests of CeO₂ and ThO₂, whose f shells are empty, it is 5.0 and 7.3 eV, where HSE06 gives 3.6 and 6.1.", "Its levels in DD-RSH-CAM aren't settled, since not every run finished soundly.", "Counting from the valence-band top, the study from r²SCAN's energies, in HSE06's gap of 4.1 eV, has (+2/+1) at 0.80 eV; (+1/−1) at 1.40 eV. That puts (+2/+1) 3.32 eV and (+1/−1) 2.71 eV below HSE06's conduction-band bottom.", "These further numbers aren't settled. By DD-RSH-CAM's own states, at +2, +1, 0 and −1, (+2/+1) lies 1.88 eV above the valence-band top, and (+1/−1) lies 2.63 eV above the valence-band top.", "Another form of this crystal is 1 meV per atom lower, so this one may be unstable to a distortion that this supercell can't hold."]}, "run_times": {"this_property": ["Our DFT code, r²SCAN DFPT permittivity and Born charges with their ground state (10 atoms, 108 k-points, 288-point k-mesh for the field's response in a reduced basis, 768-point k-mesh for the sum of the electric susceptibility): 3.3 min on 16 vCPUs (Intel Xeon).", "Our DFT code, RPA@r²SCAN dielectric matrix at one q-point with its ground state (10 atoms, 4 k-points, 683 empty bands, 150 eV screening cutoff): 16 s on 16 vCPUs (Intel Xeon).", "Our DFT code, DD-RSH-CAM single point (10 atoms, 60 k-points): 56 s on 16 vCPUs (Intel Xeon).", "Our DFT code, DD-RSH-CAM's screened stand-in single point with band energies (10 atoms, 60 k-points, bands at 7 k-points): 91 s on 16 vCPUs (Intel Xeon).", "Our DFT code, r²SCAN single point (10 atoms, 60 k-points): 7 s on 4 vCPUs (Intel Xeon).", "Our DFT code, HSE06 single point with band energies (10 atoms, 60 k-points, bands at 7 k-points): 62 s on 16 vCPUs (Intel Xeon).", "Our DFT code, r²SCAN single point with band energies (10 atoms, 5×5×5 k-mesh, bands at 4 k-points): 13 s on 4 vCPUs (Intel Xeon).", "Our DFT code, r²SCAN DFPT Γ-point phonons, permittivity and Born charges with their ground state (10 atoms, 108 k-points, 288-point k-mesh for the field's response in a reduced basis, 768-point k-mesh for the sum of the electric susceptibility): 11 min on 16 vCPUs (Intel Xeon).", "pydefect, finite-size charge corrections, 28 runs: 1 to 6 s each on 4 vCPUs (AMD EPYC), summing to 73 s.", "Its runs, timed or not, include those on the perfect crystal, and the semilocal search for the defect's structures."]}}